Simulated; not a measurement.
{"step": "CoCl2* + SiH3* → CoCl* + SiH3Cl*", "face": "CoSi₂(110)", "about": "Part of a network of reactions for the thermal atomic layer deposition of CoSi2 on itself. The slab was cut from the crystal at rev-vdW-DF2's lattice (a = 5.349 Å), and is 7.6 Å thick, with its lowest 60% of atoms held and Co and Si outermost. In rev-vdW-DF2 its surface energy is 16% above that of the lowest face that was tried, (111), at chemical potentials midway between those of the film's equilibria with its two neighbouring solids. In rev-vdW-DF2's tests of this slab with Cl, CO and an adatom, a finer k-mesh than the energies' moved an energy of adsorption by up to 0.03 eV (1.8%), a wider cell (where the site was the same) by 0.02 eV (1.3%), and more held layers by 0.03 eV (1.8%), where the percentages are of those energies' mean size.", "method": "Plane-wave PAW DFT in our DFT code. rev-vdW-DF2 made the structures and vibrations, from starts that learned potentials proposed, and r²SCAN+rVV10, optB88-vdW and RPBE are single points on those structures. optB88-vdW is close kin to rev-vdW-DF2, so their agreement shows little, and RPBE has no dispersion, so it binds large fragments too weakly. A star marks what is adsorbed. Each fragment is alone in its cell on a clean face, where a film that grows is crowded and rough. Energies are electronic, with no zero-point energy unless they say so. The slab is Co30Si60, with its lowest 54 atoms held, in a cell of 1.21 nm² by 25 Å, with a dipole correction. Its k-mesh is 2×2 shifted for structures and 3×3 shifted for energies, which are extrapolated from a Gaussian smearing of 0.2 eV. Each energy had a search for lower electronic states. rev-vdW-DF2's also tested for a magnet, and the other methods have spin only where it found one. Wavenumbers are with the slab held still, so by the reduced mass the stretch of a bond to one of its atoms is too low, by up to about half where that atom is much the lighter. Reactants and products are each at their lowest found, and apart, from runs that aren't among those timed here. For a metal complex that any cycle doses, a whole silane, H2, O2, O3 and N2O, that is only among the forms in which it lands from the gas. Atoms count as bonded within 1.22 times the sum of their covalent radii plus 0.1 Å, and hollows of different stacking aren't told apart.", "search": "The learned potential PET-MAD began 36 scans and 80 guesses with the bonds half made, and refined the lowest, which it also tried at 24 other places. Another learned potential climbed from 32 copies of the lowest tops. DFT tried 2 of the lowest paths, and a lower one may exist. Moves between sites and conformers are taken to be faster than the step. One calculator jumped between all these structures, which is the likely cause of any warning on its trajectory's energy.", "known_errors": ["Against 15 barriers of small molecules on Ru, Rh, Ir and NiAl, derived from measurements (three are those of functionals that match molecular beams, one of them RPBE), the mean absolute error was 0.41 eV (46% of the mean size) in rev-vdW-DF2, 0.50 (55%) in r²SCAN+rVV10, 0.35 (39%) in optB88-vdW and 0.16 (18%) in RPBE. On average rev-vdW-DF2 put the 7 from the gas 0.56 eV (77%) too low, the 5 splittings on the surface 0.29 eV (31%) too low and the 3 recombinations 0.28 eV (22%) too high. In rev-vdW-DF2, 29 differences between them of over 0.2 eV (0.87 on average) were 58% off, and 86% had the right sign. So rev-vdW-DF2 missed our pass mark (0.2 eV and 25%, with differences under 50% off and 85% right in sign). RPBE met it. Trends between faces are barely tested. No measured case had a halogen, a precursor or a large ligand, or was on Mo or a silicide.", "In all 26 whole reactions that were checked against tabulated enthalpies (of metal halides, carbonyls and RuO₄), all four methods put the way from the gaseous precursor to the film too far uphill, by a mean 1.6 to 1.9 eV a molecule (47% to 57% of the mean size). Their spread doesn't show this error, and how it's shared among the steps is unknown.", "A random 162 steps were searched again on PET-MAD alone, about three times as hard and from another seed. In rev-vdW-DF2 its top was over 0.1 eV lower (about 14% of a typical barrier) in 24, and that much higher in 11. Only 10 of the lower ones were converged saddles that lead to the products, and those were at most 0.5 eV lower.", "As a test of the program alone, VASP made r²SCAN+rVV10 single points on the same structures for 1099 steps of smaller fragments without spin. Its barriers differed from our DFT code's by a mean 0.004 eV (0.6% of their mean size), and by at most 0.03."], "outcome": "The top is a saddle that was converged on DFT's forces, with a negative curvature along its mode. DFT relaxations from its two sides gave the structures before and after it. Those could stop at 0.05 eV/Å, so either may be a shelf and no true minimum.", "top_above_the_reactants_eV": {"rev-vdW-DF2": 1.06, "r²SCAN+rVV10": 0.87, "optB88-vdW": 1.04, "RPBE": 1.02, "range": "0.19 eV, 19% of their mean size (0.19 eV without RPBE)"}, "reaction_energy_eV": {"rev-vdW-DF2": 0.08, "r²SCAN+rVV10": 0.18, "optB88-vdW": 0.13, "RPBE": 0.0, "range": "0.18 eV, of values near zero (0.10 eV without RPBE)", "signs": "too near zero to tell"}, "rates": {"about": "By transition-state theory, at kT/h over the highest in free energy of the top and the two sides, with no tunnelling, diffusion or count of equivalent paths. Where two fragments meet, a constant is per site, and is to be multiplied by both coverages. The adsorbate's atoms vibrate harmonically on a rigid slab, with imaginary modes and those under 50 cm⁻¹ raised to that, which understates the entropy of what is loosely bound.", "°C": [200, 300, 400], "forward": {"rev-vdW-DF2_zero_point_change_to_the_top_eV": -0.03, "rev-vdW-DF2_prefactor_over_the_top_at_300_°C_per_s": "1.1e+13", "log10_rate_constant_per_s": {"rev-vdW-DF2": [2.0, 3.9, 5.3], "r²SCAN+rVV10": [4.0, 5.6, 6.7], "optB88-vdW": [2.2, 4.1, 5.5], "RPBE": [2.4, 4.3, 5.6], "range": [2.0, 1.7, 1.4], "range_without_RPBE": [2.0, 1.7, 1.4]}}, "backward": {"rev-vdW-DF2_zero_point_change_to_the_top_eV": -0.03, "rev-vdW-DF2_prefactor_over_the_top_at_300_°C_per_s": "1.4e+11", "log10_rate_constant_per_s": {"rev-vdW-DF2": [1.0, 2.8, 4.0], "r²SCAN+rVV10": [4.1, 5.3, 6.2], "optB88-vdW": [1.8, 3.4, 4.6], "RPBE": [0.6, 2.4, 3.7], "range": [3.5, 2.9, 2.5], "range_without_RPBE": [3.1, 2.5, 2.2]}}}, "in_rev-vdW-DF2": {"apart": {"CoCl2*": "Co to 2 Co and 2 Si; Cl to 1 Co (×2)", "SiH3*": "Si to 1 Co and 1 Si; H to 1 Co", "CoCl*": "Co to 4 Co and 6 Si; Cl to 1 Co and 1 Si", "SiH3Cl*": "Cl to 1 Co"}, "along_the_path": {"before": {"eV_against_the_top_on_the_structures_mesh": -1.09, "parting_Co1–Cl3_Å": 2.15, "forming_Cl3–Si4_Å": 5.07, "bonded": "Co to 2 Co and 2 Si; Cl to 1 Co (×2); Si to 1 Co and 1 Si; H to 1 Co"}, "top": {"eV_against_the_top_on_the_structures_mesh": 0.0, "parting_Co1–Cl3_Å": 4.35, "forming_Cl3–Si4_Å": 2.62, "bonded": "Co to 2 Co and 2 Si; Cl to 1 Co; Cl to 1 Si; Si to 1 Co and 1 Si; H to 1 Co"}, "after": {"eV_against_the_top_on_the_structures_mesh": -0.17, "parting_Co1–Cl3_Å": 5.21, "forming_Cl3–Si4_Å": 2.16, "bonded": "Co to 2 Co and 2 Si; Cl to 1 Co; Si to 1 Co and 1 Si; H to 1 Co and 1 Si"}}, "at_the_top": {"bonds_to_the_slab_Å": {"Co1–Si(s)": [2.16, 2.17], "Co1–Co(s)": [2.41, 2.42], "Cl2–Co(s)": [2.42], "Cl3–Si(s)": [2.29], "Si4–Co(s)": [2.23], "Si4–Si(s)": [2.64], "H7–Co(s)": [1.59]}, "own_bonds_Å": {"Co1–Cl2": 2.17, "Cl3–Si4": 2.62, "Si4–H5": 1.49, "Si4–H6": 1.49, "Si4–H7": 1.73}, "bader_charge_e": -1.0, "bader_charges_e": {"Co1": -0.06, "Cl2": -0.51, "Cl3": -0.66, "Si4": 1.91, "H5": -0.63, "H6": -0.63, "H7": -0.42}, "work_function_eV": {"clean": 5.09, "with_it": 5.06}, "d_band_centre_of_the_bonded_atoms_when_clean_eV": -1.17, "moment_of_the_cell_μB": 1.34, "largest_move_of_a_slab_atom_Å": 0.22, "wavenumbers_cm-1": "22i 60 64 102 116 129 143 190 202 224 309 341 438 480 658 688 898 981 1600 2142 2161", "structure_Å": "Co1 0.00 0.00 1.54; Cl2 -0.57 1.83 2.56; Cl3 3.18 -2.91 2.07; Si4 5.76 -3.39 2.11; H5 5.88 -2.19 2.98; H6 5.41 -4.59 2.91; H7 7.43 -3.59 1.70; Co(s) -0.68 1.86 0.14; Co(s) 0.57 -1.75 -0.01; Si(s) 1.43 0.45 -0.01; Si(s) -1.46 -0.53 0.02; Si(s) 2.40 -3.14 -0.07; Co(s) 6.90 -3.60 0.20; Si(s) 5.15 -2.12 -0.14"}}, "notes": ["SiH3Cl* is taken as it lands from the gas, with no full bond from its Si to the slab. A form with one may be much lower, and may be the one in which it lands on another face.", "Past the top further bonds part, to give CoCl* + SiH2Cl* + H*, so the path doesn't end at the equation's products, and any backward rate follows only from detailed balance."], "run_times": ["a search for a fragment's poses with the learned potential PET-MAD (93 atoms): 622 s on 16 vCPUs (AMD EPYC).", "a search for a step's saddles with the learned potential PET-MAD (97 atoms): 5,753 s on 16 vCPUs (Intel Xeon).", "rev-vdW-DF2 search for a saddle and its ends in our DFT code, with the learned potential PET-MAD choosing the steps, 2 runs (97 atoms): 916 to 1,085 s each on 16 vCPUs (AMD EPYC, Intel Xeon).", "rev-vdW-DF2 relaxation of a slab in our DFT code (90 atoms): 25 s on 16 vCPUs (AMD EPYC).", "rev-vdW-DF2 single point on a slab in our DFT code, with a search for lower electronic states, 3 runs (90 to 97 atoms): 59 to 470 s each on 16 vCPUs (AMD EPYC, Intel Xeon).", "r²SCAN+rVV10 single point on a slab in our DFT code, with a search for lower electronic states, 2 runs (90 to 97 atoms): 132 to 744 s each on 16 vCPUs (AMD EPYC, Intel Xeon).", "optB88-vdW single point on a slab in our DFT code, with a search for lower electronic states, 2 runs (90 to 97 atoms): 154 to 343 s each on 16 vCPUs (Intel Xeon).", "RPBE single point on a slab in our DFT code, with a search for lower electronic states, 2 runs (90 to 97 atoms): 38 to 250 s each on 16 vCPUs (AMD EPYC).", "searches for saddles and their ends with a learned potential, and not DFT (97 atoms): 24 s on one shared H100.", "rev-vdW-DF2 force constants of an adsorbate by finite differences in our DFT code, 2 runs (97 atoms): 980 to 1,139 s each on 16 vCPUs (Intel Xeon)."]}